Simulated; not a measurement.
{"formula": "VFe6Co", "space_group": "P4/mmm", "property": "relaxed structure and formation energy", "method": {"name": "r²SCAN", "program": "dft", "known_error": "On magnetic metals in our tests, it missed measured formation enthalpies by 0.08 eV per atom and volumes by 2% on average. Its competing phases and elements may have used any of our builds. Put on one zero, their energies agreed within 0.13 meV per atom in nine of ten, but about one magnetic run in fifty ended in another state."}, "notes": ["A learned potential took the relaxation's first steps, and DFT finished it. No distortion of lower symmetry was looked for, except any that an order of spins or orbitals brings, so the crystal may be unstable against one.", "The hull is built from a list of measured and predicted phases of these elements, in the same method. Most of those were relaxed by a learned potential and then loosely by DFT, which in a few left the potential's cell as it was.", "In our tests the cohesive energies of 22 transition metals missed by 0.4 eV per atom on average, and a compound carries its elements' errors in proportion.", "The states at the Fermi level are averaged over about 0.1 eV.", "A label such as Fe1 counts that element's sites, in the structure's order.", "The formation energy is relative to bcc V, ferromagnetic bcc Fe and ferromagnetic fcc Co (lower in r²SCAN than its usual form).", "Our list of phases has no other structure of this formula, so none was compared.", "r²SCAN puts the magnetic metals Cr, Fe and Co too low in energy beside many of their compounds, so one that has been made can seem unstable, most of all where that element is among its competing phases. In our tests, the formation energies of CoSb, Co₂P, Zr₂Co, HfCo₂, FeGe, FeSi and Cr₃Si lay about 0.1 to 0.2 eV per atom above measured ones, but those of Pt's alloys with Cr or Fe (CrPt₃, FePt, FePt₃ and Fe₃Pt) lay about as far below.", "r²SCAN can give a metal moments that are too large, or that the real one lacks, and can choose the wrong order."], "structure": {"cell": {"a": 4.038, "c": 5.769}, "sites": [["V", "1a", 0, 0, 0], ["Fe", "1b", 0, 0, 0.5], ["Fe", "1c", 0.5, 0.5, 0], ["Fe", "4i", 0, 0.5, 0.2551], ["Co", "1d", 0.5, 0.5, 0.5]], "relaxed_in": "r²SCAN", "before_relaxation": {"source": "a calculated one from the Open Quantum Materials Database", "space_group": "P4/mmm", "cell": {"a": 4.016, "c": 5.69}, "sites": [["V", "1a", 0, 0, 0], ["Fe", "1b", 0, 0, 0.5], ["Fe", "1c", 0.5, 0.5, 0], ["Fe", "4i", 0, 0.5, 0.2508], ["Co", "1d", 0.5, 0.5, 0.5]]}}, "values": {"formation_energy_eV_per_atom": -0.111, "energy_above_hull_meV_per_atom": 14, "cohesive_energy_eV_per_atom": 4.78, "band_gap_eV": 0.0, "states_at_fermi_level_per_eV_per_atom": 0.36, "unenhanced_sommerfeld_coefficient_mJ_per_K2_per_mol_of_atoms": 0.86, "density_g_per_cm3": 7.85, "volume_Å3_per_atom": 11.76, "magnetic_order": "ferrimagnetic", "kind_of_order_is_decided_in_this_method": true, "net_moment_μB_per_formula_unit": 15.06, "dimensions_of_bonding": 3, "is_polar": false, "nearest_neighbours_Å": {"Fe–Co": 2.46, "Fe–Fe": 2.46, "V–Fe": 2.5}, "neighbours": {"V": "14 Fe (8 at 2.50, 4 at 2.86 and 2 at 2.88 Å)", "Fe1": "8 Fe at 2.46 Å, 4 Co at 2.86 Å and 2 V at 2.88 Å", "Fe2": "8 Fe at 2.50 Å, 4 V at 2.86 Å and 2 Co at 2.88 Å", "Fe3": "10 Fe (4 at 2.46 to 2.50 and 6 at 2.83 to 2.94 Å), 2 Co at 2.46 Å and 2 V at 2.50 Å", "Co": "14 Fe (8 at 2.46, 4 at 2.86 and 2 at 2.88 Å)"}, "lowest_mixture_of_other_formulas": [{"formula": "VFe7", "space_group": "I4/mmm", "share_of_atoms": 0.429, "formation_energy_eV_per_atom": -0.08, "structure_is_from": "our own calculations"}, {"formula": "Fe9Co7", "space_group": "Pm-3m", "share_of_atoms": 0.286, "formation_energy_eV_per_atom": -0.205, "structure_is_from": "the Materials Project"}, {"formula": "VFe3", "space_group": "Immm", "share_of_atoms": 0.286, "formation_energy_eV_per_atom": -0.115, "structure_is_from": "our own calculations"}], "energy_above_that_mixture_meV_per_atom": 14}, "notes_on_the_results": {"notes": ["The relaxed crystal is itself among the listed phases, one from OQMD."]}, "run_times": {"relaxation_and_ground_state": ["The learned potential PET-OMat, first guess at the structure, which DFT may not use (8 atoms): 9 s on 4 vCPUs (AMD EPYC).", "r²SCAN single point, 2 runs (8 atoms, spin-polarised): 21 s (96 k-points) and 45 s (490 k-points, light settings) on 4 vCPUs (AMD EPYC).", "r²SCAN relaxation, 4 runs (spin-polarised): from 14 s (8 atoms, 392 k-points, 5 steps) to 1.9 min (16 atoms, 200 k-points, 14 steps) on 16 vCPUs (AMD EPYC), summing to 2.8 min.", "r²SCAN single point, 56 runs (8 atoms): from 9 s (490 k-points, light settings) to 79 s (490 k-points, spin-polarised, light settings) on 4 vCPUs (AMD EPYC), summing to 26 min.", "r²SCAN single point, 11 runs (16 atoms, spin-polarised): from 12 s (250 k-points, light settings) to 29 s (480 k-points) on 16 vCPUs (AMD EPYC), summing to 3.4 min.", "r²SCAN single point with band energies (8 atoms, 864 k-points, bands at 205 k-points, spin-polarised): 15 s on 16 vCPUs (AMD EPYC).", "Together these used 3.6 vCPU-hours."]}}